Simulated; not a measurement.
{"formula": "La4GaC", "space_group": "Cmc2_1", "property": "Bader charges", "method": {"name": "r²SCAN, with Bader's analysis of the density", "program": "our DFT code", "known_error": "In our tests on over 100 crystals, our DFT code's and VASP's mean charges of an element differed by 0.01 e in the median, and by about 0.3 e at most, in perchlorates, where our DFT code's match a calculation with all the electrons."}, "notes": ["Sites are numbered by element in the order of the structure's list, and are given only where an element's atoms differ by 0.05 e or more.", "A Bader charge is not an oxidation state: in a salt it's usually smaller, and in an alloy it also counts how the atoms share the space.", "Our own script averages the atoms' charges, and gives any maximum of the density on a bond between two like atoms of a non-metal or metalloid to those atoms.", "Electrons between the atoms, as in an electride, count as an atom's unless the density has a maximum there."], "caution": "The crystal's structure or ground state is in some doubt; see the notes after the results.", "structure": {"cell": {"a": 5.242, "b": 18.793, "c": 6.954}, "sites": [["La", "4a", 0, 0.0366, 0], ["La", "4a", 0, 0.1783, 0.3695], ["La", "4a", 0, 0.1937, 0.8633], ["La", "4a", 0, 0.4237, 0.1087], ["Ga", "4a", 0, 0.3656, 0.6081], ["C", "4a", 0, 0.0903, 0.6387]], "relaxed_in": "r²SCAN", "starting_structure": "a calculated one from the Alexandria database"}, "values": {"mean_charges_e": {"La": 0.94, "Ga": -1.81, "C": -1.97}, "charges_of_unlike_sites_e": {"La1": 0.98, "La2": 0.89, "La3": 0.82, "La4": 1.09}, "mean_basin_volumes_Å3": {"La": 28.7, "Ga": 38.3, "C": 18.0}}, "ground_state": {"method": "r²SCAN", "program": "our DFT code", "energy_above_hull_meV_per_atom": 70, "magnetic_order": "ferromagnetic", "kind_of_order_is_decided_in_this_method": false}, "notes_on_the_results": {"notes": ["The remaining notes are on the crystal's structure and ground state.", "The magnetic order is undecided, since no order with opposed spins was tried. DFT often gives a metal weak moments that the real one lacks, so this one's may not be real."]}, "run_times": {"this_property": ["Our DFT code, r²SCAN single point with Bader charges (12 atoms, 288 k-points, spin-polarised): 78 s on 16 vCPUs (AMD EPYC)."]}}